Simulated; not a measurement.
{"formula": "LiSrBi", "space_group": "Pnma", "property": "surface energy and band edges", "of": {"face": "(0 0 1)", "termination": "Li, with Bi at 1.45 Å beneath it as cut"}, "method": {"name": "r²SCAN+rVV10 on a slab, with HSE06 for the band edges that are marked so", "program": "dft", "known_error": "In our tests on ten faces, ionisation energies were on average 0.4 eV off in HSE06 and 0.8 in r²SCAN, and up to 1.1 and 1.7 too low (MgO), and seven faces' affinities 0.3 and 0.4 eV off on average, and up to 0.9 and 1.2; the surface energy is untested."}, "notes": ["The cut isn't flat, but goes round some atoms.", "The slab is bare and stoichiometric. A learned potential (PET-OMat) chose its cut and starting positions, from which r²SCAN+rVV10 relaxed it, with its middle held. A reconstruction may have been missed.", "The remaining notes are on the crystal's structure and ground state.", "The ground state's two gaps alone don't show whether spin–orbit coupling has inverted the bands.", "Without spin–orbit coupling, the gap in r²SCAN+rVV10 of a compound of Pb, Bi or Po can be far wider than the real one, as it is in PbTe and Bi₂Te₃.", "With spin–orbit coupling a gap in r²SCAN+rVV10 is usually too narrow, unless the bands are inverted, so it needn't be nearer the real one than the gap without."], "caution": "Some of these results are doubtful; see the notes after them.", "values": {"surface_energy_J_per_m2": 0.73, "ionisation_energy_eV": 2.82, "electron_affinity_eV": 1.91, "ionisation_energy_hse06_eV": 2.85, "electron_affinity_hse06_eV": 1.8, "gap_at_face_eV": 0.92, "tensile_surface_stress_averaged_over_directions_N_per_m": 0.6, "outer_atoms_move_out_from_slab_middle_A": {"Li": -0.05}}, "structure": {"cell": {"a": 8.148, "b": 4.894, "c": 8.594}, "sites": [["Li", "4c", 0.1589, 0.25, 0.0753], ["Sr", "4c", 0.0038, 0.25, 0.7077], ["Bi", "4c", 0.276, 0.25, 0.4062]], "relaxed_in": "r²SCAN+rVV10", "starting_structure": "a calculated one from the Materials Project", "slab": {"atoms": 36, "thickness_A": 25.8, "surface_cell": {"a": 4.89, "b": 8.15, "gamma": 90.0}}}, "ground_state": {"method": "r²SCAN+rVV10", "program": "dft", "energy_above_hull_meV_per_atom": 0, "magnetic_order": "none"}, "notes_on_the_results": {"notes": ["The cut breaks 10.0 Li–Bi (3.00 to 3.12 Å) and 10.0 Sr–Bi (3.41 to 3.80 Å) bonds per nm², besides 20.1 Li–Sr (3.35 to 3.85 Å) contacts, for the two new faces together.", "The values leave out spin–orbit coupling, which takes the crystal's gap from 0.92 to 0.42 eV, and can move both band edges. If it inverts the bands, the real face may have states that cross the gap.", "Another cut of this face gives 0.77 J/m².", "The remaining notes are on the crystal's structure and ground state.", "Only estimates put some other structures of this formula higher, so one may still be lower. They rest partly on a stored DFT result in the DFT code's r²SCAN, shifted by a fit to the scale of the DFT code's r²SCAN+rVV10, and partly on a structure that a learned potential relaxed, and DFT didn't."]}, "run_times": {"this_property": ["The learned potential PET-OMat, first guess at the structure, which DFT may not use (12 atoms): 7 s on 4 vCPUs (AMD EPYC).", "The learned potential PET-OMat, screening and relaxations of candidate slabs, 4 runs (at most 128 atoms): from 33 s (1 face) to 3.7 min (13 faces) on 16 vCPUs (AMD EPYC), summing to 5.7 min.", "r²SCAN+rVV10 relaxation in a fixed cell, 10 runs (cell with vacuum): from 15 s (24 atoms, 15 k-points, 6 steps) to 58 s (24 atoms, 15 k-points, 5 steps) on 16 vCPUs, summing to 6.2 min.", "r²SCAN+rVV10 single point, 10 runs (cell with vacuum): from 9 s (24 atoms, 18 k-points) to 75 s (36 atoms, 24 k-points) on 16 vCPUs, summing to 5.7 min.", "r²SCAN+rVV10 single point, 8 runs: from 24 s (12 atoms, 108 k-points) to 50 s (24 atoms, 8 k-points, cell with vacuum) on 4 vCPUs (Intel Xeon), summing to 4.9 min.", "r²SCAN+rVV10 single point with band energies, 5 runs (36 atoms, cell with vacuum): from 34 s (18 k-points, bands at 18 k-points) to 1.8 min (24 k-points, bands at 22 k-points) on 16 vCPUs, summing to 5.8 min.", "r²SCAN+rVV10 single point with band energies (12 atoms, 54 k-points, bands at 1 k-point): 16 s on 4 vCPUs (Intel Xeon).", "HSE06 single point with band energies (12 atoms, 54 k-points, bands at 1 k-point): 13 s on 16 vCPUs (AMD EPYC).", "HSE06 single point, 5 runs (24 atoms, 8 k-points, cell with vacuum): 42 s to 2.0 min each on 16 vCPUs, summing to 7.5 min.", "Together these used 8.6 vCPU-hours.", "These runs were for 5 cuts of its faces together."]}}